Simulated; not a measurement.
{"formula": "Mn3Zn2Ga2", "space_group": "C2/m", "property": "relaxed structure and formation energy", "method": {"name": "r²SCAN", "program": "dft", "known_error": "On magnetic metals in our tests, it missed measured formation enthalpies by 0.08 eV per atom and volumes by 2% on average. Its competing phases and elements may have used any of our builds. Put on one zero, their energies agreed within 0.13 meV per atom in nine of ten, but about one magnetic run in fifty ended in another state."}, "notes": ["The hull is built from a list of measured and predicted phases of these elements, in the same method. Most of those were relaxed by a learned potential and then loosely by DFT, which in a few left the potential's cell as it was.", "In our tests the cohesive energies of 22 transition metals missed by 0.4 eV per atom on average, and a compound carries its elements' errors in proportion.", "The states at the Fermi level are averaged over about 0.1 eV.", "A label such as Mn1 counts that element's sites, in the structure's order.", "The formation energy is relative to antiferromagnetic δ-Mn (lower in r²SCAN than its usual form), hcp Zn and α-Ga.", "Our list of phases has no other structure of this formula, so none was compared.", "r²SCAN can give a metal moments that are too large, or that the real one lacks, and can choose the wrong order.", "r²SCAN's large moments on Mn made several metals' volumes over 5% too large in our tests."], "values": {"formation_energy_eV_per_atom": -0.108, "energy_above_hull_meV_per_atom": 72, "cohesive_energy_eV_per_atom": 2.72, "band_gap_eV": 0.0, "states_at_fermi_level_per_eV_per_atom": 0.37, "unenhanced_sommerfeld_coefficient_mJ_per_K2_per_mol_of_atoms": 0.87, "density_g_per_cm3": 7.2, "volume_Å3_per_atom": 14.33, "magnetic_order": "ferromagnetic", "kind_of_order_is_decided_in_this_method": true, "net_moment_μB_per_formula_unit": 10.27, "dimensions_of_bonding": 3, "is_polar": false, "nearest_neighbours_Å": {"Zn–Zn": 2.49, "Zn–Ga": 2.59, "Mn–Ga": 2.6}, "neighbours": {"Mn1": "4 Ga at 2.60 Å, 6 Zn (2 at 2.63 and 4 at 3.01 Å) and 4 Mn (2 at 2.79 and 2 at 3.14 Å)", "Mn2": "5 Ga (2 at 2.62, 1 at 2.68 and 2 at 3.00 Å), 4 Zn (2 at 2.64, 1 at 2.83 and 1 at 3.00 Å) and 5 Mn at 2.76 to 3.14 Å", "Zn": "2 Zn at 2.49 Å, 2 Ga at 2.59 and 2.76 Å and 7 Mn at 2.63 to 3.01 Å", "Ga": "2 Zn at 2.59 and 2.76 Å, 7 Mn (5 at 2.60 to 2.68 and 2 at 3.00 Å) and 1 Ga at 2.62 Å"}, "lowest_mixture_of_other_formulas": [{"formula": "MnGa", "space_group": "P4/mmm", "share_of_atoms": 0.571, "formation_energy_eV_per_atom": -0.236, "structure_is_from": "the Materials Project"}, {"formula": "MnZn2", "space_group": "P6_3/mmc", "share_of_atoms": 0.429, "formation_energy_eV_per_atom": -0.105, "structure_is_by_analogy": true}], "energy_above_that_mixture_meV_per_atom": 72}, "structure": {"cell": {"a": 9.263, "b": 4.154, "c": 5.262, "beta": 97.9}, "sites": [["Mn", "2a", 0, 0, 0], ["Mn", "4i", 0.1489, 0, 0.5737], ["Zn", "4i", 0.2851, 0, 0.1244], ["Ga", "4i", 0.4384, 0, 0.7093]], "relaxed_in": "r²SCAN", "before_relaxation": {"source": "a calculated one from the Alexandria database", "space_group": "C2/m", "cell": {"a": 9.101, "b": 4.034, "c": 5.403, "beta": 96.01}, "sites": [["Mn", "2a", 0, 0, 0], ["Mn", "4i", 0.1466, 0, 0.573], ["Zn", "4i", 0.2859, 0, 0.1334], ["Ga", "4i", 0.435, 0, 0.7061]]}}, "notes_on_the_results": {"notes": ["DFT reaches this structure both by itself and after a learned potential has taken the relaxation's first steps. No distortion of lower symmetry was looked for, except any that an order of spins or orbitals brings, so the crystal may be unstable against one."]}, "run_times": {"relaxation_and_ground_state": ["The learned potential PET-OMat, first guess at the structure, which DFT may not use (7 atoms): 9 s on 4 vCPUs (AMD EPYC).", "r²SCAN single point, 2 runs (7 atoms, spin-polarised): 11 s (100 k-points) and 12 s (108 k-points) on 4 vCPUs (Intel Xeon).", "r²SCAN single point, 20 runs (spin-polarised): from 7 s (7 atoms, 480 k-points, light settings) to 48 s (28 atoms, 224 k-points) on 16 vCPUs, summing to 4.8 min.", "r²SCAN relaxation, 12 runs (spin-polarised): from 7 s (7 atoms, 384 k-points, 2 steps) to 89 s (28 atoms, 96 k-points, 5 steps) on 16 vCPUs, summing to 5.6 min.", "r²SCAN single point with band energies (7 atoms, 960 k-points, bands at 596 k-points, spin-polarised): 16 s on 16 vCPUs (AMD EPYC).", "Together these used 2.9 vCPU-hours."]}}